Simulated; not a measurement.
{"formula": "SrGe(AsO4)2", "space_group": "C2/m", "property": "band gap", "method": {"name": "HSE06, without phonons or spin–orbit coupling, but for the values that name the coupling", "program": "dft"}, "notes": ["Coordinates of k are in the reciprocal axes of the conventional cell."], "values": {"band_gap_eV": 4.96, "gap_type": "indirect", "valence_top_at": "zone-boundary point k = (1, 0, 0)", "conduction_bottom_at": "Γ", "least_direct_gap_eV": 5.1, "least_direct_gap_at": "Γ", "band_gap_with_spin_orbit_eV": 4.96}, "structure": {"cell": {"a": 7.983, "b": 5.335, "c": 7.415, "beta": 93.96}, "sites": [["Sr", "2a", 0, 0, 0], ["Ge", "2c", 0, 0, 0.5], ["As", "4i", 0.3691, 0, 0.7053], ["O", "4i", 0.2308, 0, 0.5237], ["O", "4i", 0.3062, 0, 0.913], ["O", "8j", 0.006, 0.2411, 0.3112]], "relaxed_in": "r²SCAN", "starting_structure": "a calculated one, made by putting other elements into a structure from the Materials Project or the Crystallography Open Database and relaxing it with the learned potential PET-OMat"}, "ground_state": {"method": "r²SCAN", "program": "dft", "energy_above_hull_meV_per_atom": 28, "band_gap_eV": 3.74, "magnetic_order": "none"}, "notes_on_the_results": {"notes": ["Spin–orbit coupling doesn't change the gap in r²SCAN on this structure, and so is taken not to change HSE06's."], "on_the_method": {"known_error": "In our tests on crystals other than halides to which it gave 4 to 6 eV, HSE06 missed 14 measured band gaps by 0.4 eV on average, nearly always too narrow, and 28 edges of absorption by as much, either way."}}, "run_times": {"this_property": ["HSE06 single point with band energies (12 atoms, 36 k-points, bands at 3 k-points): 13 s on 16 vCPUs (AMD EPYC).", "r²SCAN+SOC single point with band energies (12 atoms, 63 k-points, with a search for the band edges over many further k-points): 16 s on 16 vCPUs (AMD EPYC).", "Together these used 7.7 vCPU-minutes.", "Of these, the runs added for a study of the band edges with spin–orbit coupling (methods run: r²SCAN+SOC) used 4.3 vCPU-minutes.", "A calculation may also rest on runs that weren't added for it."]}}